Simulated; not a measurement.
{"formula": "KCmTe2", "space_group": "R-3m", "property": "refractive index and optical absorption", "method": {"name": "r²SCAN+rVV10 by independent particles, moved to HSE06's gap, without excitons, local fields, phonons or spin–orbit coupling", "program": "dft", "known_error": "We have no test on magnets, and in our tests on 54 other crystals with direct gaps over 1.2 eV, it missed the refractive index measured below the gap by 3% on average."}, "notes": ["In a magnet one shift for all transitions is crude, and those within an ion's own shell, which colour many such crystals, are missing. If p, d or f levels of Cm and Te form a band edge, spin–orbit coupling mixes them, which can brighten a weak or forbidden transition, though not one that parity forbids, and can shrink the spread between polarisations. r²SCAN+rVV10 misplaces the f levels of Cm, so the transitions from or to them are unreliable.", "The onsets share the error of HSE06's gap. We have no test on such magnets, and in our tests on four magnetic dioxides of actinides HSE06 missed the measured gap by 0.3 eV on average.", "The remaining notes are on the crystal's structure and ground state.", "Nearly all the compounds of Cm from which the hull is built are copies of like elements' compounds, so a missing competing phase is likelier than usual.", "The gap in r²SCAN+rVV10 is typically 20 to 30% too narrow, by our tests.", "With spin–orbit coupling a gap in r²SCAN+rVV10 is usually too narrow, so it needn't be nearer the real one than the gap without.", "r²SCAN+rVV10 can choose the wrong magnetic order, or give one to a crystal that really has none."], "caution": "Some of these results are doubtful; see the notes after them.", "structure": {"cell": {"a": 4.539, "c": 24.292}, "sites": [["K", "3a", 0, 0, 0], ["Cm", "3b", 0, 0, 0.5], ["Te", "6c", 0, 0, 0.2384]], "relaxed_in": "r²SCAN+rVV10", "starting_structure": "a guess, made by putting other elements into another crystal's structure, with its cell estimated from like compounds, by learned potentials and a fit to DFT's volumes"}, "values": {"refractive_index_at_long_wavelengths": 2.56, "electronic_permittivity": 6.54, "refractive_index_at_589_nm": 2.97, "refractive_index_at_589_nm_by_polarisation": {"across c": 3.12, "along c": 2.65}, "birefringence_at_long_wavelengths": 0.222, "birefringence_at_589_nm": 0.558, "abbe_number": null, "onset_of_direct_absorption_at_1_per_μm_eV": 2.11, "onset_above_band_gap_eV": 0.12, "onset_of_direct_absorption_at_10_per_μm_eV": 2.78, "direct_absorption_at_589_nm_per_μm": 0.99, "efficiency_of_an_ideal_solar_cell_0.5_μm_thick_by_direct_absorption_percent": 19.6}, "ground_state": {"method": "r²SCAN+rVV10", "program": "dft", "energy_above_hull_meV_per_atom": 0, "magnetic_order": "antiferromagnetic"}, "notes_on_the_results": {"notes": ["Every transition is moved up by 0.31 eV, which makes the least direct gap 1.98 eV, as in HSE06. That is also its band gap.", "The transition across r²SCAN+rVV10's least direct gap is weak: its Kane energy 2|p|²/m is 0.70 eV, as a mean over polarisations (1.0 across c and 0.00 along c). The first transition at that point whose mean Kane energy is 1 eV or more lies 0.77 eV higher.", "Some polarisation reaches 1 per μm at 2.01 eV, and at 2.63 eV all of them do, a spread of 0.62 eV. By axis, it is first reached at 2.06 eV across c and 2.37 eV along c.", "Up to 9 eV, the mean ε₂, smoothed by 0.1 eV, has peaks of 8.4 at 3.4 eV, 9.1 at 5.6 eV and 8.6 at 6.3 eV.", "Light of 589 nm lies above the direct gap, so the index there is the real part of a complex one, which we haven't tested and which can change fast with the wavelength. The mean index rises by 0.2674 from 656 to 486 nm, for an Abbe number of 7.4, which doesn't count, since the crystal absorbs at or near those wavelengths.", "Sunlight (AM1.5G) offers 14.9 mA/cm² above the band gap of 1.98 eV, of which a film 500 nm thick on a mirror, with no reflection at its front, absorbs 12.7. With only the radiative loss of a perfect absorber with that gap, a film's efficiency would be 19.6%.", "The order of its spins splits polarisations that the given structure makes alike, so the spread of the onsets is unsure, and the birefringence may owe something to that order.", "Spin–orbit coupling, which is left out, narrows the band gap by an estimated 0.26 eV, and may move the onsets by as much. The absorption at 589 nm could then be much stronger."]}, "run_times": {"this_property": ["HSE06 single point with band energies (8 atoms, 45 k-points, bands at 8 k-points, spin-polarised): 3.9 min on 16 vCPUs (AMD EPYC).", "PBEsol+U single point (8 atoms, 12 k-points, spin-polarised): 10 s on 4 vCPUs (Intel Xeon).", "HSE06 single point (8 atoms, 45 k-points, spin-polarised): 3.4 min on 16 vCPUs (Intel Xeon).", "r²SCAN+rVV10 single point with independent-particle optics, 2 runs (8 atoms, 128 k-points, spin-polarised): 44 s (1 k-point for the optics, 41 empty bands) and 7.4 min (74 empty bands, k·p interpolation between the k-points) on 16 vCPUs (AMD EPYC).", "Together these used 4.1 vCPU-hours."]}}